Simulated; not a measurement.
{"formula": "Sc6P5Cl", "space_group": "C2/m", "property": "optical response and colour of a metal", "method": {"name": "r²SCAN", "program": "dft", "known_error": "In our tests on 21 metals, its reflectance near 633 nm missed the measured one by 4 percentage points in the median, but by 19 to 28 in copper, TiN and AuAl₂, and in an earlier test by 38 in VN."}, "notes": ["The spectrum is that of independent particles, without local fields or spin–orbit coupling. The free electrons' damping isn't calculated, but taken as 0.1 eV. The transitions between bands are smeared by 0.1 eV, and their lifetimes, which would smooth peaks and dips, are left out.", "A reflectance is a flat surface's at normal incidence, and the colour is that of its mirror reflection in daylight. They and ε are means over polarisations. The film is free-standing and has that mean ε, and the sunlight is AM1.5G. The sphere is far smaller than the wavelength, and a value for a range is a mean over photon energy.", "The lowest plasmon is taken as the first energy at which ε₁ rises through zero with an ε₂ under 2, or under 5 if that zero is sharp. The strongest peak of energy loss can lie far higher. Over 8 eV ε₁ often grazes zero, so the plasmon can be many eV wide, and another zero could have counted. Its energy hasn't been tested against measurement."], "structure": {"cell": {"a": 6.528, "b": 11.286, "c": 6.514, "beta": 109.48}, "sites": [["Sc", "4i", 0.2351, 0, 0.759], ["Sc", "8j", 0.2369, 0.176, 0.2402], ["P", "2a", 0, 0, 0], ["P", "4g", 0, 0.339, 0], ["P", "4h", 0, 0.1674, 0.5], ["Cl", "2d", 0, 0.5, 0.5]], "relaxed_in": "r²SCAN", "starting_structure": "a calculated one from the Alexandria database"}, "values": {"unscreened_plasma_energy_of_free_electrons_eV": 3.82, "least_unscreened_plasma_energy_over_polarisations_eV": 3.76, "polarisation_of_plasmon_and_onset": "none, as they are those of the mean ε", "lowest_plasmon_eV": 18.07, "interband_onset_eV": null, "reflectance_percent": {"450 nm": 37, "550 nm": 35, "633 nm": 33, "650 nm": 32}, "permittivity_at_633_nm": {"ε1": 9.2, "ε2": 7.4}, "interband_ε2": {"0.5 eV": 8.1, "0.75 eV": 4.5, "1 eV": 3.0, "1.25 eV": 2.1, "1.5 eV": 2.4, "2 eV": 7.6, "3 eV": 11, "5 eV": 8.1}, "colour_CIELAB": {"L*": 66, "a*": 0, "b*": -3, "C*": 3}, "sunlight_absorbed_by_an_opaque_piece_percent": 61, "daylight_through_a_10_nm_film_percent": 42, "width_of_hyperbolic_range_eV": 0.0, "absorption_of_a_small_sphere_in_water_um2_per_um3": {"400 to 700 nm": 12, "700 to 1350 nm": 12}, "mean_interband_ε2_from_800_to_2500_nm": 3.4}, "ground_state": {"method": "r²SCAN", "program": "dft", "energy_above_hull_meV_per_atom": 0, "magnetic_order": "none"}, "notes_on_the_results": {"notes": ["The free electrons' plasma energy is 3.82 eV (3.9 along b, 3.8 at 11° from c and 3.8 at 31° from a). The mean ε₁ first rises through zero at 1.21 eV, but with an ε₂ of 3.0 that is too damped to count as a plasmon. With such a loss a zero counts only if its width is under a fifth of its energy, and this one's width is 0.25 eV, which depends on the assumed damping. The lowest zero that is sharp, or has little loss, is the plasmon at 18.07 eV.", "Up to 8 eV, the mean ε₂ of the transitions between bands has a local peak of 11 at 2.8 eV. It is already over 1 at 0.3 eV, the lowest energy that is looked at, so no onset is given. A clear window, in which it stays under 1 just above the plasmon, is looked for only where the plasmon lies under 5 eV.", "Between 0.5 and 5 eV, a small sphere of it in water absorbs with its most prominent peak at 1.09 eV, where its cross-section for each volume is 33 μm² per μm³ and ε is −2.9 + 2.7i for the polarisation that absorbs most. By 5 eV that cross-section has risen further, to 48. The sphere's plasmon needs ε₁ near −3.5 and a small ε₂.", "From 6.62 eV to 7.36 eV, ε₁ is negative for one polarisation and positive for another, and that is the widest of several such stretches. But to count as hyperbolic it has to be larger in size than ε₂ in both, and no such range is 0.05 eV wide. Within that stretch it comes nearest at 7.20 eV, where ε is −0.42 + 5.7i at 28° from c and 0.42 + 5.6i along b."]}, "run_times": {"this_property": ["r²SCAN single point with independent-particle optics (12 atoms, 288 k-points, 147 bands, k·p interpolation between the k-points): 79 s on 16 vCPUs (Intel Xeon)."]}}